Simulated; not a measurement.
{"formula": "PtF4", "space_group": "Fdd2", "property": "infrared spectrum", "method": {"name": "r²SCAN, from the harmonic vibrations at Γ and the Born charges", "program": "dft", "known_error": "In our tests of r²SCAN on 200 measured infrared and Raman lines of 41 crystals, half of the frequencies were within 1.6% and nine in ten within 7%, soft ones worst, but no intensity was compared with a measurement."}, "notes": ["By symmetry, the optical modes are 7A2, seen in Raman spectra alone; and 6A1 + 7B1 + 7B2, seen in both Raman and infrared spectra.", "Only a few kinds of bond are examined in naming a mode's motion, so it may also stretch others.", "The lines are at their harmonic, transverse frequencies. Stability away from Γ wasn't calculated. Intensities are areas, averaged over directions and for a mole of the formula as it's written. A relative one has the largest as 100, and is null where symmetry forbids the line. Brackets give the direction of the field that is absorbed. Only the main shares of the kinetic energy are given.", "The values leave out spin–orbit coupling.", "The remaining notes are on the crystal's structure and ground state.", "In our tests on compounds of Rh, Ir, Pd, Pt or Au with oxygen or a halogen, the gap in r²SCAN was typically 30 to 50% narrower than HSE06's, which may itself be too wide.", "With spin–orbit coupling a gap in r²SCAN is usually too narrow, so it needn't be nearer the real one than the gap without."], "caution": "Some of these results are doubtful; see the notes after them.", "values": {"infrared_active_lines": 20, "strongest_line_cm-1": 547, "its_intensity_km_per_mol": 277, "total_intensity_km_per_mol": 814, "highest_polar_longitudinal_frequency_cm-1": 688, "lines": [{"frequency_cm-1": 80, "symmetry": "A1 (∥ c)", "relative_intensity": 0, "raman_active": true, "kinetic_energy": "F 100%"}, {"frequency_cm-1": 122, "symmetry": "B2 (∥ b)", "relative_intensity": 0, "raman_active": true, "kinetic_energy": "F 61%, Pt 39%"}, {"frequency_cm-1": 130, "symmetry": "B1 (∥ a)", "relative_intensity": 0, "raman_active": true, "kinetic_energy": "Pt 53%, F 47%"}, {"frequency_cm-1": 137, "symmetry": "A2", "relative_intensity": null, "raman_active": true, "kinetic_energy": "Pt 81%, F 19%"}, {"frequency_cm-1": 142, "symmetry": "B1 (∥ a)", "relative_intensity": 0, "raman_active": true, "kinetic_energy": "F 97%"}, {"frequency_cm-1": 144, "symmetry": "B2 (∥ b)", "relative_intensity": 0, "raman_active": true, "kinetic_energy": "F 92%"}, {"frequency_cm-1": 173, "symmetry": "A1 (∥ c)", "relative_intensity": 2, "raman_active": true, "kinetic_energy": "F 96%"}, {"frequency_cm-1": 201, "symmetry": "A2", "relative_intensity": null, "raman_active": true, "kinetic_energy": "F 100%"}, {"frequency_cm-1": 208, "symmetry": "A1 (∥ c)", "relative_intensity": 0, "raman_active": true, "kinetic_energy": "F 99%"}, {"frequency_cm-1": 228, "symmetry": "B2 (∥ b)", "relative_intensity": 0, "raman_active": true, "kinetic_energy": "F 70%, Pt 30%"}, {"frequency_cm-1": 232, "symmetry": "A2", "relative_intensity": null, "raman_active": true, "kinetic_energy": "F 99%"}, {"frequency_cm-1": 253, "symmetry": "B1 (∥ a)", "relative_intensity": 0, "raman_active": true, "kinetic_energy": "F 87%"}, {"frequency_cm-1": 257, "symmetry": "B2 (∥ b)", "relative_intensity": 2, "raman_active": true, "kinetic_energy": "F 79%, Pt 21%"}, {"frequency_cm-1": 261, "symmetry": "A2", "relative_intensity": null, "raman_active": true, "kinetic_energy": "F 94%"}, {"frequency_cm-1": 271, "symmetry": "B1 (∥ a)", "relative_intensity": 2, "raman_active": true, "kinetic_energy": "F 68%, Pt 32%"}, {"frequency_cm-1": 377, "symmetry": "B1 (∥ a)", "relative_intensity": 3, "raman_active": true, "kinetic_energy": "F 94%"}, {"frequency_cm-1": 388, "symmetry": "B2 (∥ b)", "relative_intensity": 2, "raman_active": true, "kinetic_energy": "F 93%"}, {"frequency_cm-1": 416, "symmetry": "A2", "relative_intensity": null, "raman_active": true, "kinetic_energy": "F 99%"}, {"frequency_cm-1": 446, "symmetry": "A1 (∥ c)", "relative_intensity": 6, "raman_active": true, "kinetic_energy": "F 88%"}, {"frequency_cm-1": 545, "symmetry": "B1 (∥ a)", "relative_intensity": 94, "raman_active": true, "kinetic_energy": "F 89%", "motion": "stretches Pt–F"}, {"frequency_cm-1": 547, "symmetry": "B2 (∥ b)", "relative_intensity": 100, "raman_active": true, "kinetic_energy": "F 87%", "motion": "stretches Pt–F"}, {"frequency_cm-1": 565, "symmetry": "A2", "relative_intensity": null, "raman_active": true, "kinetic_energy": "F 99%", "motion": "stretches Pt–F"}, {"frequency_cm-1": 565, "symmetry": "A1 (∥ c)", "relative_intensity": 9, "raman_active": true, "kinetic_energy": "F 99%", "motion": "stretches Pt–F"}, {"frequency_cm-1": 653, "symmetry": "A2", "relative_intensity": null, "raman_active": true, "kinetic_energy": "F 91%", "motion": "stretches Pt–F"}, {"frequency_cm-1": 665, "symmetry": "B2 (∥ b)", "relative_intensity": 15, "raman_active": true, "kinetic_energy": "F 90%", "motion": "stretches Pt–F"}, {"frequency_cm-1": 666, "symmetry": "B1 (∥ a)", "relative_intensity": 24, "raman_active": true, "kinetic_energy": "F 90%", "motion": "stretches Pt–F"}, {"frequency_cm-1": 670, "symmetry": "A1 (∥ c)", "relative_intensity": 31, "raman_active": true, "kinetic_energy": "F 90%", "motion": "stretches Pt–F"}]}, "structure": {"cell": {"a": 9.289, "b": 9.564, "c": 5.739}, "sites": [["Pt", "8a", 0, 0, 0], ["F", "16b", 0.1181, 0.0858, 0.7768], ["F", "16b", 0.1199, 0.0878, 0.2601]], "relaxed_in": "r²SCAN", "starting_structure": "a measured one from the Crystallography Open Database"}, "ground_state": {"method": "r²SCAN", "program": "dft", "energy_above_hull_meV_per_atom": 0, "magnetic_order": "none"}, "notes_on_the_results": {"notes": ["The second strongest line, at 545 cm⁻¹, is 94% as strong as the strongest, so a small error could make them change places.", "The Born charges, as means over directions and each element's atoms, are 3.04 for Pt and −0.76 for F. A line's dipole needn't follow from the mean Born charges, since their principal values run from 2.44 to 3.65 for Pt and from −2.09 to −0.19 for F."]}, "run_times": {"this_property": ["r²SCAN DFPT Γ-point phonons, permittivity and Born charges with their ground state (10 atoms, 5×5×5 k-mesh, further k-points of its own for the field's response): 24 s on 16 vCPUs (AMD EPYC)."]}}